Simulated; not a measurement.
{"formula": "BiPdSnO6", "space_group": "P-31c", "property": "Bader charges", "method": {"name": "r²SCAN, with Bader's analysis of the density", "program": "our DFT code", "known_error": "In our tests on over 100 crystals, our DFT code's and VASP's mean charges of an element differed by 0.01 e in the median, and by about 0.3 e at most, in perchlorates, where our DFT code's match a calculation with all the electrons."}, "notes": ["A Bader charge is not an oxidation state: in a salt it's usually smaller, and in an alloy it also counts how the atoms share the space.", "Our own script averages the atoms' charges, and gives any maximum of the density on a bond between two like atoms of a non-metal or metalloid to those atoms.", "Electrons between the atoms, as in an electride, count as an atom's unless the density has a maximum there.", "The values leave out spin–orbit coupling."], "values": {"mean_charges_e": {"Bi": 2.29, "Pd": 1.55, "Sn": 2.55, "O": -1.06}, "mean_basin_volumes_Å3": {"Bi": 15.8, "Pd": 10.7, "Sn": 10.0, "O": 12.9}}, "structure": {"cell": {"a": 5.279, "c": 9.421}, "sites": [["Bi", "2b", 0, 0, 0], ["Pd", "2c", "1/3", "2/3", 0.25], ["Sn", "2d", "2/3", "1/3", 0.25], ["O", "12i", 0.0105, 0.3626, 0.1328]], "relaxed_in": "r²SCAN", "starting_structure": "a calculated one from the Alexandria database"}, "ground_state": {"method": "r²SCAN", "program": "our DFT code", "energy_above_hull_meV_per_atom": 106, "magnetic_order": "none"}, "run_times": {"this_property": ["Our DFT code, r²SCAN single point with Bader charges (18 atoms, 600 k-points): 13 s on 16 vCPUs (AMD EPYC)."]}}